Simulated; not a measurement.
{"formula": "Bi2Te2O5(TeO3)2", "space_group": "P2_1/c", "property": "point defect", "of": {"defect": "O vacancy", "site": ["O", "4e", 0.0637, 0.6466, 0.3444]}, "method": {"name": "DD-RSH-CAM supercell at one k-point, with the atoms held where r²SCAN left them after a search in PBEsol, and corrected for its size", "program": "VASP 6.6.1, with our DFT code for the band gap and the permittivities, and pydefect 0.10.1 for the correction", "known_error": "Seven anion vacancies' levels were 0.2 eV from measured ones on average."}, "notes": ["Charges from +2 to −2 were calculated, in a supercell of 136 atoms whose images lie 10.7 Å apart. There, at one mean-value k-point, away from Γ, VASP relaxed twelve defect structures with PBEsol, and then, with r²SCAN, the best at each charge that the defect held. A relaxation stops, often at its first step in the second functional, once it is predicted to gain under 4 meV more in the first or 8 meV in the second, and that gain is counted. One that runs out of steps may have up to 50 meV left. The size correction (after Kumagai and Oba) uses a static permittivity of 25 to 30 by axis. Of three sites it is on the one that is lowest at a charge of +2, by 0.21 and 0.58 eV in PBEsol. Its other charges were started only there, and on another site its levels may differ. Of the eleven sites that O has, only three were calculated.", "Only the nearest neighbours are listed, so longer bonds may be left out.", "In our tests on nine oxides of Zn, Cd or main-group metals, DD-RSH-CAM's gap was always wider than the measured one, by 0.7 eV on average. So this gap may be too wide, and levels may lie nearer one edge or both than is given.", "The remaining notes are on the crystal's structure and ground state.", "Without spin–orbit coupling, the gap in r²SCAN of a compound of Pb, Bi or Po can be far wider than the real one, as it is in PbTe and Bi₂Te₃.", "With spin–orbit coupling a gap in r²SCAN is usually too narrow, so it needn't be nearer the real one than the gap without."], "caution": "Some of these results are doubtful; see the notes after them.", "values": {"host_band_gap_eV": 4.83, "stable_charges": [2, 0, -2], "transition_levels": [{"charges": "+2/0", "above_valence_band_eV": 2.71, "below_conduction_band_eV": 2.12}, {"charges": "0/-2", "above_valence_band_eV": 3.01, "below_conduction_band_eV": 1.82}]}, "structure": {"cell": {"a": 7.019, "b": 8.015, "c": 19.64, "beta": 105.76}, "sites": [["Bi", "4e", 0.143, 0.1183, 0.0778], ["Bi", "4e", 0.347, 0.6106, 0.915], ["Te", "4e", 0.0351, 0.1643, 0.2542], ["Te", "4e", 0.1827, 0.6431, 0.0722], ["Te", "4e", 0.3395, 0.1197, 0.926], ["Te", "4e", 0.4874, 0.0846, 0.7424], ["O", "4e", 0.0571, 0.6762, 0.9702], ["O", "4e", 0.0637, 0.6466, 0.3444], ["O", "4e", 0.0991, 0.0717, 0.958], ["O", "4e", 0.2062, 0.5226, 0.7666], ["O", "4e", 0.2077, 0.154, 0.7493], ["O", "4e", 0.2439, 0.169, 0.3925], ["O", "4e", 0.321, 0.6544, 0.5836], ["O", "4e", 0.3673, 0.519, 0.0373], ["O", "4e", 0.3856, 0.6033, 0.1885], ["O", "4e", 0.4616, 0.1724, 0.0218], ["O", "4e", 0.4765, 0.224, 0.6649]], "relaxed_in": "r²SCAN", "starting_structure": "a measured one from the Crystallography Open Database"}, "ground_state": {"method": "r²SCAN", "program": "our DFT code", "energy_above_hull_meV_per_atom": 0, "magnetic_order": "none"}, "notes_on_the_results": {"notes": ["VASP then ran DD-RSH-CAM on five of the defect's structures and on the perfect cell, with the atoms held. Those are the states that were stable in r²SCAN or might become so, and the hybrid hasn't tested any other charge. The valence-band top is the perfect cell's highest level, moved by r²SCAN's step from its k-point to the true top, and the gap of 4.8 eV is DD-RSH-CAM's by our DFT code. These values leave out spin–orbit coupling, which narrows the ground state's gap by 0.27 eV. DD-RSH-CAM's share of exact exchange falls from 100% at short range to 20% at long range, which is the inverse of the crystal's electronic permittivity, and is half way between at 0.4 Å.", "As the Fermi level rises through the gap, the defect's charge goes from +2 to 0, then −2. (+2/0) lies 2.71 eV above the valence-band top and 2.12 eV below the conduction-band bottom. It takes more than one electron at once (negative U), and there the charge +1 lies 0.45 eV higher. (0/−2) lies 3.01 eV above the valence-band top and 1.82 eV below the conduction-band bottom. It takes more than one electron at once (negative U), and there the charge −1 lies 0.64 eV higher.", "Counting from the valence-band top, the study from r²SCAN's energies, in HSE06's gap of 4.1 eV, has (+2/0) at 2.12 eV; (0/−2) at 2.50 eV. That puts (+2/0) 1.94 eV and (0/−2) 1.57 eV below HSE06's conduction-band bottom.", "At a charge of +2, its nearest Te (at first 1.88 Å away) moves about 0.5 Å outwards. At a charge of 0, its nearest Te (at first 1.88 Å away) moves about 0.3 Å inwards. At a charge of −2, one O atom nearby moves 1.4 Å, and then has 1 Te at 1.94 Å and 1 Bi at 2.28 Å, while 3 other O atoms move 0.9 to 1.4 Å.", "At a charge of −2, DD-RSH-CAM leaves a force of 1.3 eV/Å, net of any in the perfect cell, on an atom, so that state might gain up to some tenths of an eV by relaxing.", "The remaining notes are on the crystal's structure and ground state.", "The ground state's band edges weren't searched for again with spin–orbit coupling, so its gap with that may be too wide."]}, "run_times": {"this_property": ["Our DFT code, r²SCAN DFPT permittivity and Born charges with their ground state (68 atoms, 12 k-points, further k-points of its own for the field's response): 1.8 min on 16 vCPUs (AMD EPYC).", "Our DFT code, RPA@r²SCAN dielectric matrix at one q-point with its ground state (68 atoms, 2 k-points, 4,436 empty bands, 100 eV screening cutoff): 16 min on 16 vCPUs (AMD EPYC).", "Our DFT code, DD-RSH-CAM single point (68 atoms, 4 k-points): 4.4 min on 32 vCPUs (AMD EPYC).", "Our DFT code, DD-RSH-CAM's screened stand-in single point with band energies (68 atoms, 4 k-points, bands at 3 k-points): 8.0 min on 32 vCPUs (AMD EPYC).", "Our DFT code, r²SCAN single point (68 atoms, 12 k-points): 15 s on 16 vCPUs (AMD EPYC).", "Our DFT code, HSE06 single point with band energies (68 atoms, 4 k-points, bands at 3 k-points): 6.6 min on 32 vCPUs (AMD EPYC).", "Our DFT code, r²SCAN single point with band energies (68 atoms, 24 k-points, bands at 4 k-points): 29 s on 16 vCPUs (AMD EPYC).", "Our DFT code, r²SCAN DFPT Γ-point phonons, permittivity and Born charges with their ground state (68 atoms, 12 k-points, further k-points of its own for the field's response): 11 min on 16 vCPUs (AMD EPYC).", "Our DFT code, r²SCAN DFPT Γ-point phonons with their ground state (68 atoms, 40 k-points): 42 min on 16 vCPUs (AMD EPYC).", "pydefect, finite-size charge corrections, 18 runs: 2 to 5 s each on 4 vCPUs, summing to 53 s.", "Its runs, timed or not, include those on the perfect crystal, and the semilocal search for the defect's structures."]}}